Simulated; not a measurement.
{"material": "amorphous SiO₂/largely crystalline HfO₂ with an oxide layer of 75% Ac and 25% Pb", "family": "dipole layers between amorphous silica and largely crystalline hafnia", "design": {"dopant": "Pb", "codopant": "Ac", "share": 75}, "added_cations_1e14_per_cm2": {"Ac": 5.44, "Pb": 1.81}, "method": "Learned potentials made this structure. NEP89 quenched the two films, and PET-MAD relaxed them, and then, with every mass set to 25 u, melted the middle of the stack at 5000 K, held it at 3200 K for 4.5 ps, cooled it to 1400 K in 9 ps and then to 100 K, and relaxed it. r²SCAN at 500 eV (PAW, Γ point, dipole correction) then relaxed it for up to 12 steps, towards 0.12 eV/Å. Atoms tagged 0 stayed where the potentials put them, and those tagged 2 moved as one body. The undoped stacks' and crystalline oxides' values were calculated beforehand in the DFT code, with the same PAW files. A threshold shift is the vacuum step of a blank, which is the same stack with a layer of HfO₂, less this stack's.", "check_against_measurements": "This method missed its check: for six elements, differences between mean shifts were 0.32 V off, where 0.25 was allowed and predicting no change gives 0.44. That supports a large change's direction, and not its size. The other quantities are unchecked. No measured shift was compared for Ac. No measured shift was compared for Pb.", "limits": "There is no silicon channel, gate metal or fixed charge, and the layer was put at the interface by hand. The potentials have no explicit long-range electrostatics. PET-MAD's energies favour large dipoles more than r²SCAN's do, so it probably exaggerates differences between layers. The slab's free faces can set its gap. The melt's height is fixed by an assumed volume for each oxide, which the added thickness mostly repeats.", "note": "This is one small glass. Its step scatters from glass to glass by 0.6 to 1.2 V, depending on the layer, so only the mean of many is a prediction. A state's shares are as the DFT code divides it among the atoms, and another division would give other shares.", "zero_of_the_shifts": "The blank only adds HfO₂ to HfO₂, which should shift nothing, yet its vacuum step lies 0.26 ± 0.05 V from that of the stack with no layer, for an unknown cause. So the zero of these shifts is unsure by about that much, and those from the blank were mostly more negative than the measured ones.", "threshold_shift_of_all_cells_V": {"mean": -0.815, "standard_error": 0.072, "cells": 127, "mean_from_the_stack_with_no_layer": -0.549}, "r2SCAN": {"vacuum_step_hafnia_less_silica_eV": -0.496, "slab_gap_eV": 3.807, "highest_filled_state_shares": {"O": 0.71, "Si": 0.01, "Hf": 0.01, "Ac": 0.04, "Pb": 0.24}, "lowest_empty_state_shares": {"O": 0.43, "Si": 0.01, "Hf": 0.5, "Ac": 0.06, "Pb": 0.01}, "threshold_shift_V": -1.358, "largest_force_left_eV_per_angstrom": 0.12, "dopants": {"Ac": {"effective_coordination_number": 5.38, "oxygen_bond_angstrom": 2.516, "share_of_its_oxygens_on_Si": 0.33, "share_of_its_oxygens_on_Hf": 0.58}, "Pb": {"effective_coordination_number": 3.02, "oxygen_bond_angstrom": 2.29, "share_of_its_oxygens_on_Si": 0.43, "share_of_its_oxygens_on_Hf": 0.29}}, "Si_O_Si_bridges": 44, "oxygens_on_one_Si": 8, "O_O_bonds": 0}, "structure_from_the_learned_potentials": {"cell_angstrom": [10.5, 10.5, 30.0], "elements": "O O O O O O O O O O Si O O Si O Si O Si Si Si O O Si O Si Si O O O O O O O O O Si Si Si Si O O O O Si Si Si Si O O O O O O Si O Si Si Si O Si Si O O O Si O O O O O O O Hf O O Hf O O O Hf Hf O Hf O Hf Hf Hf Hf O Hf O O Hf O O O Hf Hf Hf O O O O O O O O O O O O Hf Hf O Hf Hf O O O Hf O O Hf O O O O O Hf O O O O O O Hf O O Hf O O O O Hf Ac Ac O O O Ac O O O Pb O Ac O Pb O Ac O Ac O", "tags": "0000001010011001100101110011100000010111111100110101001010111010101111111112112222111122112121221122222111122212112212111111212121221221221122221111111111111111111", "positions_angstrom": [[5.554, 1.892, 6.334], [6.562, 4.452, 5.826], [10.26, 9.547, 7.772], [0.335, 1.472, 8.89], [4.855, 10.169, 7.699], [3.696, 0.195, 5.358], [10.024, 3.851, 11.713], [0.95, 10.071, 5.445], [0.675, 9.682, 10.245], [6.982, 8.707, 7.8], [5.445, 3.518, 6.629], [6.206, 6.266, 13.305], [4.16, 1.906, 12.318], [2.313, 3.588, 6.262], [0.058, 5.784, 8.037], [3.504, 6.832, 9.476], [3.157, 2.994, 14.616], [0.138, 5.9, 6.423], [1.889, 1.726, 8.494], [3.275, 5.885, 12.532], [4.656, 7.613, 8.604], [1.889, 7.31, 9.511], [2.786, 1.899, 15.83], [8.125, 3.846, 9.686], [2.177, 0.62, 5.818], [10.296, 10.442, 9.1], [7.798, 4.829, 12.119], [2.173, 0.273, 12.101], [10.0, 0.388, 12.174], [8.821, 9.131, 5.741], [3.919, 3.954, 6.171], [5.776, 3.847, 8.218], [0.394, 7.495, 6.073], [2.238, 0.575, 7.427], [6.264, 9.827, 5.558], [6.334, 9.036, 11.487], [7.304, 8.705, 6.186], [2.819, 1.616, 11.434], [1.439, 5.828, 8.917], [1.658, 5.402, 12.4], [8.129, 2.134, 11.661], [6.192, 5.473, 10.298], [3.787, 6.544, 11.095], [4.393, 3.06, 13.493], [7.601, 5.665, 6.269], [6.919, 4.729, 9.022], [8.598, 0.601, 11.353], [5.266, 8.98, 12.652], [7.612, 5.646, 7.891], [3.045, 5.544, 8.534], [9.173, 5.46, 5.822], [0.843, 8.647, 12.861], [2.057, 3.175, 7.81], [10.387, 9.056, 6.229], [8.832, 0.229, 9.788], [5.102, 0.3, 6.215], [6.713, 6.06, 11.777], [5.566, 8.991, 8.564], [1.867, 2.878, 11.765], [0.791, 9.872, 11.867], [8.5, 3.652, 11.237], [7.103, 7.134, 5.732], [4.125, 4.51, 12.772], [1.957, 2.213, 5.396], [1.059, 4.218, 11.46], [1.336, 4.87, 5.912], [5.743, 9.51, 10.065], [7.131, 7.592, 11.31], [5.783, 2.944, 14.269], [1.109, 4.664, 9.957], [2.861, 1.545, 9.813], [7.461, 10.135, 11.93], [4.546, 3.05, 19.298], [0.458, 0.689, 18.364], [8.285, 7.137, 20.927], [1.296, 7.212, 23.109], [4.893, 3.851, 17.555], [4.935, 4.643, 20.463], [8.295, 5.847, 24.585], [10.046, 4.547, 24.214], [4.798, 1.963, 23.112], [4.798, 5.844, 24.582], [8.097, 3.027, 18.941], [8.158, 1.614, 20.815], [1.453, 2.537, 18.829], [10.179, 8.021, 20.545], [6.544, 9.796, 24.211], [6.548, 4.551, 24.212], [8.512, 10.123, 17.105], [6.328, 0.457, 20.442], [6.544, 8.323, 22.82], [7.713, 4.789, 19.511], [1.295, 1.961, 23.114], [1.394, 6.922, 20.988], [1.294, 8.652, 24.635], [8.294, 0.594, 24.589], [4.654, 8.374, 19.215], [10.024, 0.713, 20.409], [10.044, 9.798, 24.212], [3.047, 3.073, 22.828], [10.046, 3.073, 22.826], [8.293, 8.653, 24.632], [4.799, 3.404, 24.639], [0.595, 8.852, 16.183], [2.819, 9.232, 18.935], [4.696, 7.124, 20.943], [2.57, 4.044, 19.582], [4.792, 0.594, 24.584], [10.046, 8.323, 22.822], [3.046, 8.324, 22.822], [3.229, 6.671, 18.716], [8.295, 7.211, 23.107], [3.063, 5.774, 20.507], [1.456, 6.222, 16.515], [4.795, 7.212, 23.108], [3.047, 4.547, 24.214], [1.362, 1.694, 20.886], [1.296, 5.843, 24.583], [8.908, 9.598, 20.042], [6.536, 5.983, 20.491], [6.1, 6.969, 18.772], [3.192, 1.468, 19.047], [1.782, 7.935, 17.611], [9.819, 4.623, 14.527], [8.297, 3.404, 24.639], [0.928, 9.662, 20.774], [10.043, 5.795, 22.627], [6.151, 9.707, 18.731], [8.296, 1.961, 23.114], [4.901, 1.787, 21.005], [1.295, 3.401, 24.642], [3.038, 0.546, 22.628], [8.267, 6.794, 15.766], [3.046, 5.796, 22.628], [10.041, 0.545, 22.629], [2.774, 0.09, 20.529], [4.795, 8.652, 24.636], [6.543, 0.546, 22.628], [10.313, 0.188, 16.5], [4.646, 9.727, 20.754], [1.293, 0.593, 24.586], [6.547, 5.796, 22.625], [6.548, 3.074, 22.825], [3.044, 9.799, 24.213], [8.101, 8.001, 17.887], [6.517, 0.958, 16.438], [10.476, 7.618, 18.655], [1.545, 0.927, 15.41], [9.202, 1.26, 15.223], [0.28, 6.796, 14.516], [4.064, 0.944, 16.01], [3.184, 6.775, 13.867], [6.004, 9.297, 15.438], [0.092, 2.448, 14.024], [3.503, 8.012, 16.484], [3.741, 9.263, 14.473], [2.142, 2.916, 16.949], [7.428, 8.287, 14.184], [6.336, 1.898, 18.929], [7.605, 4.561, 15.05], [7.942, 3.099, 17.012], [3.645, 5.466, 16.368], [10.018, 2.774, 19.361]]}, "structure_after_r2SCAN": {"cell_angstrom": [10.5, 10.5, 30.0], "elements": "O O O O O O O O O O Si O O Si O Si O Si Si Si O O Si O Si Si O O O O O O O O O Si Si Si Si O O O O Si Si Si Si O O O O O O Si O Si Si Si O Si Si O O O Si O O O O O O O Hf O O Hf O O O Hf Hf O Hf O Hf Hf Hf Hf O Hf O O Hf O O O Hf Hf Hf O O O O O O O O O O O O Hf Hf O Hf Hf O O O Hf O O Hf O O O O O Hf O O O O O O Hf O O Hf O O O O Hf Ac Ac O O O Ac O O O Pb O Ac O Pb O Ac O Ac O", "tags": "0000001010011001100101110011100000010111111100110101001010111010101111111112112222111122112121221122222111122212112212111111212121221221221122221111111111111111111", "positions_angstrom": [[5.554, 1.892, 6.334], [6.562, 4.452, 5.826], [10.26, 9.547, 7.772], [0.335, 1.472, 8.89], [4.855, 10.169, 7.699], [3.696, 0.195, 5.358], [10.034, 3.947, 11.596], [0.95, 10.071, 5.445], [0.687, 9.654, 10.193], [6.982, 8.707, 7.8], [5.445, 3.518, 6.629], [6.116, 6.232, 13.226], [4.162, 1.851, 12.213], [2.313, 3.588, 6.262], [0.058, 5.784, 8.037], [3.507, 6.823, 9.461], [3.055, 2.884, 14.482], [0.138, 5.9, 6.423], [1.889, 1.726, 8.494], [3.302, 5.822, 12.499], [4.656, 7.613, 8.604], [1.889, 7.29, 9.531], [2.628, 1.766, 15.67], [8.107, 3.82, 9.657], [2.177, 0.62, 5.818], [10.296, 10.442, 9.1], [7.786, 4.855, 12.058], [2.162, 0.227, 12.041], [9.979, 0.282, 12.153], [8.821, 9.131, 5.741], [3.919, 3.954, 6.171], [5.776, 3.847, 8.218], [0.394, 7.495, 6.073], [2.238, 0.575, 7.427], [6.264, 9.827, 5.558], [6.274, 9.066, 11.488], [7.304, 8.705, 6.186], [2.808, 1.558, 11.379], [1.458, 5.828, 8.894], [1.686, 5.352, 12.334], [8.208, 2.146, 11.661], [6.178, 5.491, 10.252], [3.806, 6.491, 11.059], [4.328, 2.971, 13.414], [7.601, 5.665, 6.269], [6.919, 4.729, 9.022], [8.591, 0.586, 11.347], [5.182, 9.011, 12.625], [7.612, 5.646, 7.891], [3.048, 5.592, 8.44], [9.173, 5.46, 5.822], [0.884, 8.556, 12.753], [2.057, 3.175, 7.81], [10.387, 9.056, 6.229], [8.828, 0.224, 9.774], [5.102, 0.3, 6.215], [6.68, 6.078, 11.731], [5.566, 8.991, 8.564], [1.82, 2.799, 11.676], [0.797, 9.819, 11.817], [8.509, 3.671, 11.207], [7.103, 7.134, 5.732], [4.119, 4.422, 12.68], [1.957, 2.213, 5.396], [1.092, 4.18, 11.386], [1.336, 4.87, 5.912], [5.723, 9.538, 10.047], [7.082, 7.619, 11.28], [5.705, 2.824, 14.2], [1.219, 4.607, 9.883], [2.893, 1.508, 9.761], [7.397, 10.186, 11.906], [4.201, 2.813, 19.114], [0.154, 0.501, 18.137], [7.864, 6.991, 20.694], [0.899, 6.992, 22.875], [4.635, 3.591, 17.39], [4.566, 4.438, 20.252], [7.898, 5.626, 24.351], [9.649, 4.326, 23.98], [4.401, 1.742, 22.878], [4.401, 5.623, 24.347], [7.744, 2.851, 18.847], [7.799, 1.42, 20.637], [1.116, 2.352, 18.615], [9.793, 7.831, 20.318], [6.147, 9.575, 23.977], [6.152, 4.33, 23.978], [8.343, 9.93, 16.722], [5.97, 0.199, 20.199], [6.147, 8.103, 22.585], [7.371, 4.594, 19.44], [0.898, 1.741, 22.88], [0.987, 6.708, 20.766], [0.898, 8.432, 24.4], [7.897, 0.373, 24.355], [4.244, 8.185, 18.773], [9.66, 0.521, 20.183], [9.647, 9.577, 23.978], [2.65, 2.852, 22.594], [9.649, 2.853, 22.592], [7.896, 8.432, 24.397], [4.402, 3.183, 24.405], [0.506, 8.715, 15.943], [2.329, 8.973, 18.824], [4.292, 6.936, 20.686], [2.229, 3.817, 19.402], [4.395, 0.373, 24.35], [9.649, 8.102, 22.588], [2.649, 8.104, 22.588], [2.789, 6.404, 18.52], [7.898, 6.991, 22.873], [2.697, 5.563, 20.302], [1.334, 6.107, 16.24], [4.398, 6.991, 22.874], [2.65, 4.326, 23.98], [0.996, 1.486, 20.671], [0.9, 5.622, 24.348], [8.525, 9.432, 19.765], [6.114, 5.824, 20.246], [5.652, 6.683, 18.442], [2.82, 1.247, 18.84], [1.396, 7.707, 17.464], [9.692, 4.485, 14.397], [7.9, 3.184, 24.405], [0.51, 9.463, 20.595], [9.646, 5.574, 22.393], [5.851, 9.465, 18.509], [7.899, 1.74, 22.88], [4.551, 1.567, 20.788], [0.898, 3.18, 24.408], [2.641, 0.325, 22.394], [8.214, 6.726, 15.547], [2.649, 5.576, 22.394], [9.644, 0.324, 22.395], [2.399, -0.14, 20.306], [4.398, 8.431, 24.401], [6.146, 0.325, 22.394], [10.147, 0.046, 16.25], [4.266, 9.537, 20.423], [0.896, 0.372, 24.352], [6.15, 5.575, 22.39], [6.152, 2.854, 22.591], [2.647, 9.578, 23.978], [7.679, 7.912, 17.667], [6.389, 0.929, 16.185], [10.103, 7.426, 18.423], [1.465, 0.726, 15.188], [9.109, 1.298, 15.086], [0.124, 6.693, 14.3], [3.928, 0.847, 15.889], [3.221, 6.675, 13.85], [5.86, 9.058, 15.462], [0.04, 2.448, 13.93], [3.467, 7.99, 16.716], [3.567, 9.139, 14.518], [1.867, 2.74, 16.754], [7.332, 8.291, 14.134], [6.024, 1.66, 18.725], [7.488, 4.483, 14.962], [7.677, 2.99, 16.923], [3.569, 5.376, 16.31], [9.672, 2.554, 19.167]]}, "run_times": ["melt and quench of 2 cells with the learned potential PET-MAD, 64 runs (163 atoms): 2,033 to 6,212 s each on 4 vCPUs (AMD EPYC, Intel Xeon).", "r²SCAN relaxation, 128 runs (163 atoms): 341 to 1,994 s each on 16 vCPUs (AMD EPYC, Intel Xeon).", "HSE06 single point, 4 runs (163 atoms): 802 to 1,280 s each on 16 vCPUs (AMD EPYC, Intel Xeon)."]}